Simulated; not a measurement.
{"material": "amorphous SiO₂/largely crystalline HfO₂ with an oxide layer of 50% Al and 50% Sc", "family": "dipole layers between amorphous silica and largely crystalline hafnia", "design": {"dopant": "Sc", "codopant": "Al", "share": 50}, "added_cations_1e14_per_cm2": {"Al": 3.63, "Sc": 3.63}, "method": "Learned potentials made this structure. NEP89 quenched the two films, and PET-MAD relaxed them, and then, with every mass set to 25 u, melted the middle of the stack at 5000 K, held it at 3200 K for 4.5 ps, cooled it to 1400 K in 9 ps and then to 100 K, and relaxed it. r²SCAN at 500 eV (PAW, Γ point, dipole correction) then relaxed it for up to 12 steps, towards 0.12 eV/Å. Atoms tagged 0 stayed where the potentials put them, and those tagged 2 moved as one body. The undoped stacks' and crystalline oxides' values were calculated beforehand in the DFT code, with the same PAW files. A threshold shift is the vacuum step of a blank, which is the same stack with a layer of HfO₂, less this stack's.", "check_against_measurements": "This method missed its check: for six elements, differences between mean shifts were 0.32 V off, where 0.25 was allowed and predicting no change gives 0.44. That supports a large change's direction, and not its size. The other quantities are unchecked. Measured with Al alone, in other stacks: +40 mV for each 10¹⁴/cm² (Suarez-Segovia et al., IEEE Electron Device Letters), and +0.12 V for 0.56 nm of its oxide (Zheng et al., IEEE Transactions on Electron Devices, 2022). Measured with Sc alone, in other stacks: −0.05 V for a whole film of its oxide, with fixed charge taken out (Adachi et al., ECS Transactions 11(4), 157, 2007).", "limits": "There is no silicon channel, gate metal or fixed charge, and the layer was put at the interface by hand. The potentials have no explicit long-range electrostatics. PET-MAD's energies favour large dipoles more than r²SCAN's do, so it probably exaggerates differences between layers. The slab's free faces can set its gap. The melt's height is fixed by an assumed volume for each oxide, which the added thickness mostly repeats.", "note": "This is one small glass. Its step scatters from glass to glass by 0.6 to 1.2 V, depending on the layer, so only the mean of many is a prediction. A state's shares are as the DFT code divides it among the atoms, and another division would give other shares.", "zero_of_the_shifts": "The blank only adds HfO₂ to HfO₂, which should shift nothing, yet its vacuum step lies 0.26 ± 0.05 V from that of the stack with no layer, for an unknown cause. So the zero of these shifts is unsure by about that much, and those from the blank were mostly more negative than the measured ones. This layer's mean shift is negative from the blank and positive from the stack with no layer, so the calculation doesn't show which way it moves a threshold.", "threshold_shift_of_all_cells_V": {"mean": -0.108, "standard_error": 0.071, "cells": 127, "mean_from_the_stack_with_no_layer": 0.156}, "r2SCAN": {"vacuum_step_hafnia_less_silica_eV": -0.877, "slab_gap_eV": 4.163, "highest_filled_state_shares": {"Si": 0.02, "O": 0.93, "Hf": 0.02, "Sc": 0.02, "Al": 0.01}, "lowest_empty_state_shares": {"Si": 0.0, "O": 0.39, "Hf": 0.61, "Sc": 0.0, "Al": 0.0}, "threshold_shift_V": -1.427, "largest_force_left_eV_per_angstrom": 0.081, "dopants": {"Al": {"effective_coordination_number": 4.27, "oxygen_bond_angstrom": 1.812, "share_of_its_oxygens_on_Si": 0.33, "share_of_its_oxygens_on_Hf": 0.72}, "Sc": {"effective_coordination_number": 4.29, "oxygen_bond_angstrom": 2.023, "share_of_its_oxygens_on_Si": 0.72, "share_of_its_oxygens_on_Hf": 0.33}}, "Si_O_Si_bridges": 40, "oxygens_on_one_Si": 16, "O_O_bonds": 0}, "structure_from_the_learned_potentials": {"cell_angstrom": [10.5, 10.5, 29.0], "elements": "Si O Si Si Si O O Si O O Si O O O O O Si O Si O O O O Si O Si Si O O O O Si O O O Si Si Si O O O Si Si Si Si O Si O O O O O O Si O O Si O O O O O O O O O Si O O Si O O Hf Hf O O O O Hf O Hf O O O O O O O Hf O O O O Hf Hf O O O Hf Hf O O Hf Hf O O O Hf O O O O O O O Hf Hf O Hf O O O O O O O O Hf O Hf O Hf Hf O O Hf O Hf O Hf O Hf Hf O O Sc O O Sc O Al O O O Sc O Al Al Al Sc O O O O", "tags": "00010100000110000111010101100011010000111011011010101100001101001110101121222121112211121121222212212221221122112221221111221112121121122122111111111111111111111111", "positions_angstrom": [[4.517, 4.554, 6.478], [3.075, 4.313, 7.171], [4.161, 9.939, 6.495], [4.778, 9.642, 11.124], [8.043, 7.101, 6.56], [4.329, 0.572, 10.489], [4.951, 3.144, 5.821], [3.866, 0.668, 8.976], [1.1, 3.578, 8.838], [8.564, 9.489, 8.926], [5.426, 1.963, 6.838], [6.806, 0.21, 13.852], [4.644, 9.883, 12.723], [9.339, 2.092, 8.566], [1.422, 2.11, 6.73], [8.844, 5.83, 5.964], [1.598, 0.598, 7.311], [4.605, 0.243, 15.363], [2.28, 7.388, 16.17], [6.241, 9.268, 10.466], [9.036, 8.365, 6.622], [0.397, 4.103, 16.105], [6.899, 2.22, 7.404], [0.519, 0.75, 13.928], [2.257, 0.732, 8.79], [6.077, 6.003, 11.592], [7.789, 9.829, 10.411], [7.51, 6.721, 8.058], [4.508, 1.939, 8.192], [8.569, 0.456, 6.669], [7.415, 7.941, 14.268], [8.266, 7.833, 12.903], [5.689, 4.797, 7.584], [2.375, 4.854, 18.489], [2.621, 10.382, 6.275], [6.006, 6.187, 8.357], [9.541, 4.578, 6.679], [8.461, 1.982, 7.185], [9.898, 7.657, 13.156], [5.892, 6.017, 9.946], [8.401, 9.215, 11.901], [9.264, 9.726, 7.459], [3.935, 5.02, 15.264], [0.898, 8.195, 13.528], [1.624, 3.633, 7.285], [8.078, 2.348, 15.07], [5.215, 0.388, 13.848], [5.227, 0.574, 6.023], [3.651, 8.562, 10.73], [0.638, 4.596, 6.42], [4.674, 6.702, 12.147], [5.017, 7.252, 7.636], [7.477, 6.804, 11.914], [3.232, 7.202, 11.532], [9.304, 4.631, 8.313], [4.519, 5.859, 5.487], [5.155, 7.275, 6.01], [0.322, 10.137, 7.504], [9.678, 0.343, 14.76], [3.52, 8.387, 16.245], [6.736, 7.377, 5.626], [9.449, 2.255, 17.477], [4.384, 8.617, 5.588], [4.37, 9.854, 8.134], [4.339, 3.684, 16.127], [9.873, 3.51, 10.792], [0.282, 3.084, 12.11], [8.979, 3.137, 6.163], [6.134, 4.587, 12.326], [10.008, 3.449, 9.198], [4.274, 3.516, 10.682], [7.884, 0.86, 10.88], [3.766, 2.897, 21.993], [1.961, 6.565, 19.42], [9.009, 1.486, 21.508], [3.768, 1.525, 23.467], [2.019, 4.015, 21.691], [3.621, 0.007, 19.556], [0.267, 2.9, 21.988], [4.866, 1.621, 17.699], [5.44, 0.856, 19.501], [7.271, 5.542, 19.698], [5.515, 1.486, 21.507], [3.764, 6.785, 23.438], [1.9, 10.238, 17.664], [0.344, 7.923, 19.855], [3.839, 2.554, 19.902], [2.021, 9.272, 21.679], [5.693, 6.812, 19.141], [7.138, 0.385, 16.596], [7.267, 4.345, 23.512], [5.251, 4.859, 18.631], [3.763, 4.343, 23.513], [0.27, 8.155, 21.959], [5.515, 5.493, 23.077], [9.015, 4.012, 21.696], [7.396, 0.121, 19.427], [3.772, 9.581, 23.497], [9.019, 0.23, 23.085], [0.258, 9.124, 18.194], [5.514, 4.013, 21.701], [0.269, 4.345, 23.506], [7.269, 8.152, 21.963], [3.842, 3.505, 18.092], [0.266, 6.785, 23.431], [5.512, 6.74, 21.485], [7.298, 2.685, 19.749], [9.022, 6.458, 19.344], [5.524, 9.27, 21.682], [2.019, 6.745, 21.481], [1.494, 7.476, 17.617], [7.962, 5.582, 15.37], [7.264, 1.527, 23.469], [0.271, 9.582, 23.497], [0.268, 1.526, 23.458], [9.037, 1.322, 19.294], [3.771, 8.152, 21.961], [7.264, 6.785, 23.44], [8.706, 4.009, 16.041], [3.801, 7.419, 19.68], [1.478, 1.838, 14.595], [2.585, 6.11, 10.568], [9.011, 6.741, 21.482], [7.273, 9.582, 23.503], [2.993, 4.33, 14.078], [0.074, 3.972, 13.429], [0.201, 0.084, 19.64], [2.018, 5.493, 23.07], [5.421, 9.52, 18.269], [7.264, 2.899, 21.994], [0.205, 2.64, 19.838], [7.421, 9.204, 17.853], [9.016, 5.493, 23.072], [9.112, 7.851, 17.881], [7.27, 8.01, 19.752], [5.522, 0.231, 23.086], [2.022, 1.488, 21.506], [0.47, 3.86, 18.185], [9.019, 9.27, 21.68], [2.022, 0.231, 23.083], [6.458, 7.368, 17.181], [1.978, 1.121, 19.417], [3.878, 10.096, 17.126], [0.253, 5.4, 19.582], [6.934, 3.452, 17.052], [4.508, 3.544, 12.567], [2.808, 5.881, 16.061], [9.268, 10.315, 17.551], [2.639, 4.213, 10.244], [1.813, 3.123, 11.67], [6.692, 6.755, 15.421], [2.018, 2.44, 17.906], [10.328, 1.517, 12.562], [1.151, 7.789, 15.092], [8.3, 0.748, 12.832], [8.946, 4.736, 18.044], [8.779, 1.006, 16.175], [7.062, 4.109, 18.677], [1.337, 3.627, 14.628], [6.054, 2.059, 15.897], [5.061, 2.004, 13.687], [2.11, 7.542, 12.679], [5.193, 5.932, 14.946], [1.099, 9.824, 13.412]]}, "structure_after_r2SCAN": {"cell_angstrom": [10.5, 10.5, 29.0], "elements": "Si O Si Si Si O O Si O O Si O O O O O Si O Si O O O O Si O Si Si O O O O Si O O O Si Si Si O O O Si Si Si Si O Si O O O O O O Si O O Si O O O O O O O O O Si O O Si O O Hf Hf O O O O Hf O Hf O O O O O O O Hf O O O O Hf Hf O O O Hf Hf O O Hf Hf O O O Hf O O O O O O O Hf Hf O Hf O O O O O O O O Hf O Hf O Hf Hf O O Hf O Hf O Hf O Hf Hf O O Sc O O Sc O Al O O O Sc O Al Al Al Sc O O O O", "tags": "00010100000110000111010101100011010000111011011010101100001101001110101121222121112211121121222212212221221122112221221111221112121121122122111111111111111111111111", "positions_angstrom": [[4.517, 4.554, 6.478], [3.075, 4.313, 7.171], [4.161, 9.939, 6.495], [4.931, 9.558, 11.035], [8.043, 7.101, 6.56], [4.37, 0.483, 10.471], [4.951, 3.144, 5.821], [3.866, 0.668, 8.976], [1.1, 3.578, 8.838], [8.564, 9.489, 8.926], [5.426, 1.963, 6.838], [7.263, -0.324, 13.715], [4.876, 9.763, 12.636], [9.339, 2.092, 8.566], [1.422, 2.11, 6.73], [8.844, 5.83, 5.964], [1.598, 0.598, 7.311], [5.117, 0.219, 15.143], [2.948, 7.249, 15.709], [6.407, 9.239, 10.442], [9.036, 8.365, 6.622], [1.223, 3.844, 15.727], [6.899, 2.22, 7.404], [1.022, 0.512, 13.444], [2.257, 0.732, 8.79], [6.408, 5.954, 11.506], [7.94, 9.816, 10.43], [7.51, 6.721, 8.058], [4.508, 1.939, 8.192], [8.569, 0.456, 6.669], [7.979, 7.731, 14.13], [8.695, 7.741, 12.698], [5.689, 4.797, 7.584], [3.165, 4.64, 17.977], [2.621, 10.382, 6.275], [6.006, 6.187, 8.357], [9.541, 4.578, 6.679], [8.461, 1.982, 7.185], [10.326, 7.522, 12.898], [6.007, 5.982, 9.919], [8.752, 9.123, 11.73], [9.264, 9.726, 7.459], [4.555, 4.788, 14.846], [1.329, 8.04, 13.231], [1.624, 3.633, 7.285], [8.738, 2.017, 14.585], [5.744, 0.137, 13.656], [5.227, 0.574, 6.023], [3.881, 8.422, 10.622], [0.638, 4.596, 6.42], [5.026, 6.629, 12.116], [5.017, 7.252, 7.636], [7.821, 6.746, 11.732], [3.616, 6.998, 11.361], [9.304, 4.631, 8.313], [4.519, 5.859, 5.487], [5.155, 7.275, 6.01], [0.322, 10.137, 7.504], [10.305, 0.039, 14.412], [4.248, 8.176, 15.809], [6.736, 7.377, 5.626], [10.196, 1.986, 17.02], [4.384, 8.617, 5.588], [4.37, 9.854, 8.134], [4.946, 3.475, 15.739], [9.897, 3.474, 10.795], [0.446, 2.967, 11.957], [8.979, 3.137, 6.163], [6.57, 4.475, 12.07], [10.008, 3.449, 9.198], [4.533, 3.253, 10.491], [7.981, 0.837, 10.933], [4.564, 2.595, 21.566], [2.745, 6.296, 18.984], [9.808, 1.184, 21.08], [4.566, 1.223, 23.04], [2.817, 3.713, 21.264], [4.406, -0.234, 19.067], [1.066, 2.598, 21.561], [5.695, 1.434, 17.352], [6.288, 0.585, 19.08], [8.097, 5.2, 19.299], [6.313, 1.184, 21.08], [4.562, 6.482, 23.011], [2.621, 9.984, 17.281], [1.128, 7.633, 19.43], [4.59, 2.292, 19.513], [2.82, 8.969, 21.252], [6.483, 6.464, 18.792], [7.866, 0.173, 16.295], [8.065, 4.043, 23.084], [6.069, 4.546, 18.218], [4.561, 4.04, 23.086], [1.068, 7.853, 21.532], [6.313, 5.191, 22.65], [9.813, 3.71, 21.269], [8.211, -0.21, 19.067], [4.571, 9.279, 23.07], [9.818, -0.072, 22.658], [1.007, 8.845, 17.784], [6.313, 3.711, 21.274], [1.067, 4.043, 23.079], [8.068, 7.849, 21.536], [4.606, 3.242, 17.718], [1.064, 6.483, 23.004], [6.31, 6.438, 21.058], [8.079, 2.374, 19.277], [9.812, 6.158, 18.912], [6.322, 8.967, 21.255], [2.817, 6.442, 21.054], [2.278, 7.234, 17.211], [8.677, 5.307, 14.94], [8.062, 1.225, 23.041], [1.069, 9.28, 23.07], [1.067, 1.224, 23.031], [9.814, 1.031, 18.874], [4.569, 7.85, 21.534], [8.062, 6.483, 23.012], [9.526, 3.744, 15.486], [4.588, 7.128, 19.266], [2.062, 1.574, 14.031], [3.101, 5.935, 10.292], [9.809, 6.439, 21.054], [8.072, 9.28, 23.075], [3.661, 4.003, 13.648], [0.347, 3.685, 13.408], [0.958, -0.211, 19.243], [2.816, 5.191, 22.642], [6.221, 9.26, 17.876], [8.062, 2.596, 21.567], [0.974, 2.347, 19.408], [8.185, 8.902, 17.468], [9.814, 5.19, 22.645], [9.882, 7.562, 17.459], [8.07, 7.688, 19.344], [6.32, -0.072, 22.659], [2.821, 1.186, 21.078], [1.248, 3.597, 17.76], [9.817, 8.968, 21.253], [2.82, -0.071, 22.656], [7.194, 7.024, 16.874], [2.725, 0.848, 19.006], [4.592, 9.813, 16.84], [1.049, 5.112, 19.161], [7.741, 3.233, 16.556], [5.142, 3.206, 12.259], [3.353, 5.738, 15.392], [10.014, 10.039, 17.162], [2.943, 4.049, 10.045], [1.941, 3.174, 11.485], [7.364, 6.426, 15.148], [2.79, 2.17, 17.513], [10.656, 1.34, 12.23], [1.713, 7.846, 14.822], [8.594, 0.732, 12.833], [9.744, 4.474, 17.557], [9.495, 0.733, 15.838], [7.899, 3.824, 18.199], [1.992, 3.342, 14.189], [6.766, 1.81, 15.568], [5.953, 1.74, 13.359], [2.441, 7.166, 12.468], [5.866, 5.652, 14.638], [1.58, 9.616, 12.84]]}, "run_times": ["melt and quench of 2 cells with the learned potential PET-MAD, 64 runs (164 atoms): 2,060 to 5,225 s each on 4 vCPUs (AMD EPYC, Intel Xeon).", "r²SCAN relaxation, 128 runs (164 atoms): 98 to 963 s each on 16 vCPUs (AMD EPYC, Intel Xeon).", "HSE06 single point, 4 runs (164 atoms): 377 to 1,376 s each on 16 vCPUs (AMD EPYC, Intel Xeon)."]}